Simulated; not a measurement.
{"formula": "Bi2Se2S", "space_group": "Pnma", "property": "effective masses", "method": {"name": "r²SCAN+rVV10 without spin–orbit coupling or phonons, as the bare bands' conductivity masses, averaged over each edge's carriers at 300 K", "program": "The DFT code and BoltzTraP2 26.3.1", "known_error": "Without spin–orbit coupling, masses in compounds of Tl, Pb, Bi, Po or At can be far off, and in our tests on two lead chalcogenides were about four times the measured ones or more."}, "notes": ["The layers lie in the bc plane.", "A carrier's mass is the harmonic mean over directions.", "The distance to the next band is the least at one k-point, among the states within 0.1 eV of the edge.", "Spin–orbit coupling on its heavy atoms can change the masses markedly.", "Coordinates of k are in the reciprocal axes of the conventional cell.", "The remaining notes are on the crystal's structure and ground state.", "Without spin–orbit coupling, the gap in r²SCAN+rVV10 of a compound of Pb, Bi or Po can be far wider than the real one, as it is in PbTe and Bi₂Te₃.", "With spin–orbit coupling a gap in r²SCAN+rVV10 is usually too narrow, so it needn't be nearer the real one than the gap without."], "caution": "The crystal's structure or ground state is in some doubt; see the notes after the results.", "structure": {"cell": {"a": 11.647, "b": 4.084, "c": 11.368}, "sites": [["Bi", "4c", 0.0131, 0.25, 0.1656], ["Bi", "4c", 0.3387, 0.25, 0.9626], ["Se", "4c", 0.0527, 0.25, 0.6336], ["Se", "4c", 0.2217, 0.25, 0.2994], ["S", "4c", 0.3815, 0.25, 0.5546]], "relaxed_in": "r²SCAN+rVV10", "starting_structure": "a calculated one from the Materials Project"}, "values": {"electron_mass_mₑ": 0.45, "electron_masses_by_direction_mₑ": {"along a": 0.24, "along c": 0.68, "along b": 0.99}, "electron_mass_within_layers_mₑ": 0.81, "electron_density_of_states_mass_mₑ": 0.89, "effective_density_of_conduction_states_at_300_K_per_cm3": 2.1e+19, "conduction_bottom_at": "Γ", "distance_to_the_next_conduction_band_eV": 0.17, "hole_mass_mₑ": 1.1, "hole_masses_by_direction_mₑ": {"along b": 0.87, "along c": 0.88, "along a": 1.8}, "hole_mass_within_layers_mₑ": 0.88, "hole_density_of_states_mass_mₑ": 1.5, "effective_density_of_valence_states_at_300_K_per_cm3": 4.6e+19, "valence_top_at": "near k = (0, 0, 0.2)", "distance_to_the_next_valence_band_eV": 0.1}, "ground_state": {"method": "r²SCAN+rVV10", "program": "dft", "energy_above_hull_meV_per_atom": 9, "magnetic_order": "none"}, "notes_on_the_results": {"notes": ["The remaining notes are on the crystal's structure and ground state.", "The crystal lies 9 meV per atom above another structure of this formula, one built by analogy with a form of Bi₂Te₂S, in space group R-3m.", "The ground state's band edges weren't searched for again with spin–orbit coupling, so its gap with that may be too wide."]}, "run_times": {"this_property": ["r²SCAN+rVV10 single point with band energies, 6 runs (20 atoms, 20 k-points): from 14 s (bands at 28 k-points) to 3.1 min (bands at 250 k-points) on 16 vCPUs, summing to 8.4 min.", "r²SCAN+rVV10 single point with band energies (20 atoms, 20 k-points, bands at 1 k-point): 20 s on 4 vCPUs (AMD EPYC).", "BoltzTraP2, band interpolation and Boltzmann transport (20 atoms, 8 bands, 638 irreducible k-points): 14 s on 4 vCPUs (AMD EPYC).", "Together these used 2.3 vCPU-hours."]}}